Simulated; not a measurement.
{"formula": "Li3InRh2O6", "space_group": "C2/m", "property": "band gap", "method": {"name": "HSE06, without phonons or spin–orbit coupling, but for the values that name the coupling", "program": "dft", "known_error": "In our tests on 13 compounds of Ru, Rh or Os without moments, to which it gave under 2.3 eV, HSE06's gap was always wider than the measured one, by 0.35 eV on average."}, "notes": ["If this gap lies between the filled and the empty d levels of Rh, excitations within that shell can absorb light far below it.", "HSE06's band edges were sought on its k-mesh, at points where the ground state's bands lie at or near their edges, and where its own levels pointed to a narrower gap. So a place that symmetry doesn't fix is usually taken from those bands, and is only rough.", "Coordinates of k are in the reciprocal axes of the conventional cell."], "structure": {"cell": {"a": 5.305, "b": 9.291, "c": 5.096, "beta": 108.84}, "sites": [["Li", "2a", 0, 0, 0], ["Li", "4g", 0, 0.3115, 0], ["In", "2d", 0, 0.5, 0.5], ["Rh", "4h", 0, 0.1662, 0.5], ["O", "4i", 0.2226, 0, 0.7327], ["O", "8j", 0.2453, 0.3267, 0.7341]], "relaxed_in": "r²SCAN", "starting_structure": "a calculated one from the Alexandria database"}, "values": {"band_gap_eV": 3.61, "gap_type": "indirect", "valence_top_at": "zone-boundary point k = (0.5, 0.5, −0.5)", "conduction_bottom_at": "near k = (0.19, 1, 0.34)", "least_direct_gap_eV": 3.66, "least_direct_gap_at": "near k = (0.16, 0.97, 0.35)", "band_gap_with_spin_orbit_eV": 3.59}, "ground_state": {"method": "r²SCAN", "program": "dft", "energy_above_hull_meV_per_atom": 5, "band_gap_eV": 2.03, "magnetic_order": "none"}, "notes_on_the_results": {"notes": ["The gap with spin–orbit coupling is HSE06's, less the 0.02 eV that the coupling takes from the gap in r²SCAN on this structure."]}, "run_times": {"this_property": ["HSE06 single point with band energies (12 atoms, 80 k-points, bands at 6 k-points): 23 s on 16 vCPUs (Intel Xeon).", "r²SCAN+SOC single point with band energies (12 atoms, 80 k-points, with a search for the band edges over many further k-points): 12 s on 16 vCPUs (Intel Xeon).", "Together these used 9.3 vCPU-minutes.", "Of these, the runs added for a study of the band edges with spin–orbit coupling (methods run: r²SCAN+SOC) used 3.2 vCPU-minutes.", "A calculation may also rest on runs that weren't added for it."]}}